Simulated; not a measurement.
{"formula": "Zn2GaAl5", "space_group": "Cmcm", "property": "electric field gradients and quadrupole couplings", "method": {"name": "r²SCAN", "program": "dft", "known_error": "In our tests on 74 crystals, 83 quadrupole couplings of various elements lay typically 10% from the measured ones, and within 25% four times in five, though small ones can be far off."}, "notes": ["The gradients are for atoms at rest. Vzz is the tensor's principal value of largest size. A coupling is the size of eQVzz/h, for the isotope's tabulated quadrupole moment Q (Stone, IAEA, INDC(NDS)-0833, 2021). A site's number counts its element's sites in the structure's order."], "caution": "Some of these results are doubtful; see the notes after them.", "values": {"sites": {"Zn": {"Vzz_1e21_V_per_m2": 1.57, "asymmetry": 0.97, "isotope": "67Zn", "quadrupole_coupling_size_MHz": 4.64, "highest_NQR_line_MHz": 1.23}, "Ga": {"Vzz_1e21_V_per_m2": 2.33, "asymmetry": 0.11, "isotope": "69Ga", "quadrupole_coupling_size_MHz": 9.63, "highest_NQR_line_MHz": 4.83}, "Al1": {"Vzz_1e21_V_per_m2": -0.64, "asymmetry": 0.79, "Vzz_axis": "along c", "isotope": "27Al", "quadrupole_coupling_size_MHz": 2.27, "highest_NQR_line_MHz": 0.622}, "Al2": {"Vzz_1e21_V_per_m2": 0.6, "asymmetry": 0.23, "Vzz_axis": "along its bonds to Al and Ga", "isotope": "27Al", "quadrupole_coupling_size_MHz": 2.11, "highest_NQR_line_MHz": 0.627}, "Al3": {"Vzz_1e21_V_per_m2": -0.56, "asymmetry": 0.1, "Vzz_axis": "at 22° to its shortest bond (to Ga)", "isotope": "27Al", "quadrupole_coupling_size_MHz": 1.99, "highest_NQR_line_MHz": 0.595}}}, "structure": {"cell": {"a": 3.909, "b": 11.796, "c": 11.801}, "sites": [["Zn", "8f", 0, 0.2452, 0.0822], ["Ga", "4c", 0, 0.7408, 0.25], ["Al", "4c", 0, 0.4069, 0.25], ["Al", "8f", 0, 0.0867, 0.5794], ["Al", "8f", 0, 0.4208, 0.5931]], "relaxed_in": "r²SCAN", "starting_structure": "a calculated one from the Alexandria database"}, "ground_state": {"method": "r²SCAN", "program": "dft", "energy_above_hull_meV_per_atom": 87, "magnetic_order": "none"}, "notes_on_the_results": {"notes": ["At Al1, a coarser mesh of k-points changes the gradient by 9%.", "By Löwdin's projections, Al1's p orbital along the axis of Vzz holds 0.79 electrons, and the two across it 0.71 each on average; Al2's p orbital along the axis of Vzz holds 0.68 electrons, and the two across it 0.81 each on average; Al3's p orbital along the axis of Vzz holds 0.77 electrons, and the two across it 0.73 each on average. These counts move charge from anions to cations, so they compare only between sites with like neighbours, and to about 0.03 electron. In our tests an imbalance of under 0.2 electron followed the gradient poorly.", "At Zn and Ga, a coarser mesh of k-points may change the gradient by up to a quarter, or by 0.04 × 10²¹ V/m² where it is small.", "Where the asymmetry is near 1, Vzz's sign and axis say little.", "The remaining notes are on the crystal's structure and ground state.", "The crystal's relaxation began in space group P2_1/m with 16 atoms in the primitive cell, and ended within 0.03 Å of the higher symmetry of space group Cmcm."]}, "run_times": {"this_property": ["r²SCAN single point with electric field gradients, 2 runs (16 atoms): 14 s (324 k-points) and 20 s (800 k-points) on 16 vCPUs.", "r²SCAN single point (16 atoms, 324 k-points): 20 s on 16 vCPUs (Intel Xeon).", "Together these used 14 vCPU-minutes."]}}